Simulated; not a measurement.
{"formula": "BaRh2SnGe", "space_group": "I4mm", "property": "relaxed structure and formation energy", "method": {"name": "r²SCAN", "program": "dft", "known_error": "On alloys and other crystals with few anions or none in our tests, it missed measured formation enthalpies by 0.05 eV per atom and volumes by 1.5% on average. Its competing phases and elements may have used one too. Put on one zero, their energies agreed within 0.13 meV per atom in nine of ten, but about one magnetic run in fifty ended in another state."}, "notes": ["A learned potential took the relaxation's first steps, and DFT finished it. No distortion of lower symmetry was looked for, except any that an order of spins or orbitals brings, so the crystal may be unstable against one.", "The values with spin–orbit coupling rest on a further run, with no atom moved. All the others leave it out.", "The hull is built from a list of measured and predicted phases of these elements, in the same method. Most of those were relaxed by a learned potential and then loosely by DFT, which in a few left the potential's cell as it was.", "In our tests the cohesive energies of 22 transition metals missed by 0.4 eV per atom on average, and a compound carries its elements' errors in proportion.", "The states at the Fermi level are averaged over about 0.1 eV.", "The formation energy is relative to bcc Ba, fcc Rh, grey Sn and diamond Ge.", "Our list of phases has no other structure of this formula, so none was compared.", "r²SCAN puts grey tin, the reference for Sn, about 0.1 eV per atom too far below white tin, the metal (against the real difference in Mehl et al., arXiv:2010.07168). So a metal's formation energy can be about 0.1 eV too high for each Sn atom, as our fit to measured intermetallics also finds, with a wide scatter. That changes its energy above the hull only where elemental Sn is a competing phase."], "values": {"formation_energy_eV_per_atom": -0.738, "energy_above_hull_meV_per_atom": 6, "cohesive_energy_eV_per_atom": 4.75, "band_gap_eV": 0.0, "states_at_fermi_level_per_eV_per_atom": 0.25, "unenhanced_sommerfeld_coefficient_mJ_per_K2_per_mol_of_atoms": 0.59, "density_g_per_cm3": 7.74, "volume_Å3_per_atom": 22.93, "magnetic_order": "none", "formation_energy_with_spin_orbit_eV_per_atom": -0.736, "band_gap_with_spin_orbit_eV": 0.0, "states_at_fermi_level_with_spin_orbit_per_eV_per_atom": 0.25, "dimensions_of_bonding": 3, "is_polar": true, "nearest_neighbours_Å": {"Rh–Ge": 2.43, "Rh–Sn": 2.61, "Ba–Ge": 3.5}, "neighbours": {"Ba": "4 Ge at 3.50 Å, 4 Sn at 3.57 Å and 8 Rh (4 at 3.58 and 4 at 3.96 Å)", "Rh": "2 Ge at 2.43 Å, 2 Sn at 2.61 Å, 4 Rh at 3.04 Å and 4 Ba (2 at 3.58 and 2 at 3.96 Å)", "Sn": "4 Rh at 2.61 Å and 4 Ba at 3.57 Å", "Ge": "4 Rh at 2.43 Å and 4 Ba at 3.50 Å"}, "shortest_distances_of_other_pairs_Å": {"Sn–Ge": 3.59}, "lowest_mixture_of_other_formulas": [{"formula": "BaRh2Ge2", "space_group": "I4/mmm", "share_of_atoms": 0.5, "formation_energy_eV_per_atom": -0.824, "structure_is_from": "the Materials Project"}, {"formula": "BaRh2Sn2", "space_group": "I4/mmm", "share_of_atoms": 0.5, "formation_energy_eV_per_atom": -0.663, "structure_is_by_analogy": true}], "energy_above_that_mixture_meV_per_atom": 6}, "structure": {"cell": {"a": 4.306, "c": 12.368}, "sites": [["Ba", "2a", 0, 0, 0], ["Rh", "4b", 0, 0.5, 0.2309], ["Sn", "2a", 0, 0, 0.3499], ["Ge", "2a", 0, 0, 0.6402]], "relaxed_in": "r²SCAN", "before_relaxation": {"source": "a calculated one from the Open Quantum Materials Database", "space_group": "I4mm", "cell": {"a": 4.356, "c": 12.207}, "sites": [["Ba", "2a", 0, 0, 0], ["Rh", "4b", 0, 0.5, 0.2312], ["Sn", "2a", 0, 0, 0.3525], ["Ge", "2a", 0, 0, 0.6374]]}}, "notes_on_the_results": {"notes": ["No lower state came from starting with parallel spins.", "Its electrons could fill whole bands, but these overlap the next by at least 1.35 eV."]}, "run_times": {"relaxation_and_ground_state": ["The learned potential PET-MAD, first guess at the structure, which DFT may not use (5 atoms): 13 s on 4 vCPUs (AMD EPYC).", "r²SCAN single point, 5 runs (5 atoms): from 6 s (72 k-points, spin-polarised) to 12 s (800 k-points) on 4 vCPUs (AMD EPYC), summing to 42 s.", "r²SCAN relaxation, 2 runs (5 atoms): 11 s (288 k-points, 5 steps) and 21 s (800 k-points, 6 steps) on 4 vCPUs (AMD EPYC).", "r²SCAN single point with band energies (5 atoms, 400 k-points, bands at 184 k-points): 26 s on 4 vCPUs (AMD EPYC).", "r²SCAN single point with density of states (5 atoms, 147 k-points, 1,176-point k-mesh for the density of states): 28 s on 4 vCPUs (AMD EPYC).", "r²SCAN+SOC single point with density of states (5 atoms, 147 k-points, 1,176-point k-mesh for the density of states): 21 s on 16 vCPUs (AMD EPYC).", "Together these used 15 vCPU-minutes."]}}